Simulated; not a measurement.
{"film": "amorphous InGaZnO₄ of low density (5.24 g/cm³)", "defect": "one added H", "method": "Plane-wave PAW DFT in VASP 6.6.1, with the potentials In_d, Ga_d_GW, Zn, O and H, at 450 eV, in a periodic amorphous cell of about 72 metal atoms, made self-consistent at the one k-point (¼, ¼, ¼). Each run begins with a rough one in PBEsol, which in a charged cell gives a BRMIX warning, as it starts from neutral atoms. Every run is a single point at a structure that r²SCAN relaxed in our DFT code, in a cell that a learned potential had quenched. A defect's structure is a minimum from a search about one site. It needn't be the lowest there, nor its charge the stable one. The cell has one defect for about 100 O, and a uniform background cancels any charge. Its O are matched to the perfect film's by the least movement, which also names any vacant site, and a distance from the defect is from the nearest of that site and its H. r²SCAN and LAK are meta-GGAs, and HSE06 is a screened hybrid. A hyperfine coupling, as ESR or ENDOR sees it, is between the cell's one unpaired electron and a nucleus, with the atoms at rest, scalar relativity and no spin–orbit coupling. It has an isotropic (Fermi contact) part and a dipolar one, and its principal values include both. The core's polarisation is included for O, and left out for the metals. The nuclear g-factors are 5.586 for ¹H, −0.758 for ¹⁷O, 1.231 for ¹¹⁵In, 1.344 for ⁶⁹Ga and 0.350 for ⁶⁷Zn, from PySCF's table. An atom's spin is that within its own sphere, so the atoms' spins add up to less than one, and H's small sphere holds only about 37% of a neutral H atom's. The spread is the share of the atoms over which the spin lies, by the participation ratio of their spins' sizes. The pattern's standard deviation is that in field of all the ESR lines together, resolved splittings included, from the couplings of all the cell's In, Ga and H, taken as those isotopes, over all directions, at a g of 2 and in a much greater field. It isn't one line's width, and where one nucleus gives most of it, ESR may see separate lines. In, Ga and Zn count as bonded to O within 2.65, 2.35 and 2.5 Å, and to H within 2.45, 2.2 and 2.25, and H to O within 1.3.", "film's_making": "The film is modelled by 8 cubic, periodic and stoichiometric cells of 168 atoms, with no surface and no hydrogen of their own. A learned potential cooled each from a melt, at 10 K/ps from 1,900 to 700 K, in a swollen box that it then released, which left it less dense, with wider voids. r²SCAN relaxed the cells to zero pressure, though a cube keeps a shear stress of about 1 GPa, and aged them: it put a vacancy (neutral, and +2) or a proton at each O, or a hydride beside each metal atom, relaxed, undid that and relaxed again, and kept any form that was over 0.04 eV lower with no O–O or metal–metal bond. A wider search can still find lower ones. A sputtered or ALD film isn't made so, and its structure may differ.", "known_errors": "Such a form is almost never the stable one, and many sites have none. Of about 2,100, 99% lay over the mean of the two neighbouring charges in HSE06, and a neutral H atom by 1.7 to 3.2 eV. In eight small radicals in r²SCAN, each element's largest principal values were on average within 3% of those of PySCF with all electrons. In another, whose spin lies in a p orbital of O, r²SCAN's isotropic part there was 50% too large, and HSE06's 4%. At a Zn with spin in its d shell, the core's term that is left out can exceed the isotropic coupling. In six defects' cells in r²SCAN, four k-points moved the largest isotropic coupling by at most 3%, though in three the gap closed, so a larger cell, which wasn't tried, might not hold the electron so. LAK's and HSE06's values are at r²SCAN's structure, and would differ at their own. No second code has repeated a film.", "lab_check": "Against the largest principal values at ten nuclei, of interstitial Zn in ZnSe, H in CaF₂, muonium in MgO and the radicals ZnH, GaO and InO, HSE06's median miss was 5%, with eight within 30%, which passes our bars of 15% and three quarters. r²SCAN's was 5%, and LAK's 6%. But the only Ga and In among them, in GaO and InO, were 46 and 68% too small in HSE06, 30 and 44% in r²SCAN, and 10 and 12% in LAK. We found no measured coupling of a vacancy, or in a film.", "series": "Hyperfine couplings: added H atoms in amorphous InGaZnO₄ of low density (5.24 g/cm³)", "cell": {"name": "cell 8, site 141", "atoms_with_no_defect": "In24 Ga24 Zn24 O96", "side_Å": 13.34, "film's_density_g/cm³": 5.24}, "charge": "0", "hydrogen_is": "H on metal", "atoms_within_4_Å_of_the_defect_or_described_below,_by_their_numbers_in_this_cell,_xyz_in_Å": "H 168: 0.00 0.00 0.00; Zn 60: 0.27 -0.25 1.70; O 87: -0.95 1.62 -1.17; Zn 70: 0.53 2.27 0.01; O 150: -0.29 -2.15 1.01; O 113: 1.41 1.40 1.44; O 141: 0.24 -1.42 -2.06; O 118: -1.70 0.04 2.14; Zn 63: 0.57 -2.77 -0.60; O 81: 2.46 -1.39 1.27; Ga 33: 1.78 -0.55 -2.48; O 127: 2.98 0.28 -1.36; In 5: -2.37 -1.90 1.42; In 11: 3.26 0.51 0.75; Ga 38: -0.45 1.63 -2.96; Ga 46: -1.33 -1.29 -3.01; Ga 40: -2.11 2.82 -0.38; O 72: -2.53 -1.79 -1.77; O 105: 1.27 1.11 -3.17; O 156: -0.88 3.44 0.85; O 126: 0.77 -0.91 3.49; Zn 69: -3.36 0.95 1.60; O 119: 1.71 3.36 -1.05; In 19: 2.29 2.43 3.11", "electrons": "one fewer than O²⁻, OH⁻, H⁻ and H₂ need, as with a neutral H atom or a hole on O", "spin's_spread": {"r²SCAN": 0.03, "LAK": 0.031, "HSE06": 0.027}, "atom_with_the_most_spin_in_its_sphere": {"r²SCAN": "H 168", "LAK": "H 168", "HSE06": "H 168"}, "nuclei,_which_are_any_H_and_the_atoms_with_the_most_spin_or_contact_density": [{"nucleus": "¹H of atom 168", "neighbours_(and_how_many_O_each_metal_has)": "Zn at 1.74 Å (4 O); nearest O at 2.22 and 2.39 Å", "spin_in_s,_p_and_d": {"r²SCAN": "0.271 0.001 0.000", "LAK": "0.273 0.001 0.000", "HSE06": "0.291 0.001 0.000"}, "isotropic_coupling_MHz": {"r²SCAN": 1047, "LAK": 1043, "HSE06": 1105}, "principal_values_MHz": {"r²SCAN": [1044, 1047, 1048], "LAK": [1041, 1044, 1045], "HSE06": [1102, 1106, 1107]}}, {"nucleus": "¹⁷O of atom 150", "neighbours_(and_how_many_O_each_metal_has)": "Zn at 1.93 Å (4 O), Zn at 2.09 Å (4 O), In at 2.14 Å (5 O), In at 2.17 Å (5 O)", "from_the_defect_Å": 2.39, "in_the_perfect_film": "Zn at 1.93 Å (4 O), Zn at 2.05 Å (4 O), In at 2.13 Å (5 O), In at 2.18 Å (5 O)", "moved_from_there_Å": 0.13, "spin_in_s,_p_and_d": {"r²SCAN": "0.005 0.088 0.000", "LAK": "0.005 0.093 0.000", "HSE06": "0.005 0.084 0.000"}, "isotropic_coupling_MHz": {"r²SCAN": -41.6, "LAK": -45.8, "HSE06": -40.2}, "principal_values_MHz": {"r²SCAN": [-24.5, -24.8, -75.6], "LAK": [-28.9, -29.4, -79.3], "HSE06": [-23.7, -23.9, -73.0]}}, {"nucleus": "⁶⁷Zn of atom 60", "neighbours": "O at 1.97, 2.02, 2.04 and 2.09 Å; H at 1.74 Å; nearest metal In at 2.99 Å", "from_the_defect_Å": 1.74, "in_the_perfect_film": "O at 1.96, 1.97, 1.99 and 2.05 Å; nearest metal In at 2.96 Å", "moved_from_there_Å": 0.13, "spin_in_s,_p_and_d": {"r²SCAN": "0.000 0.011 0.075", "LAK": "-0.001 0.008 0.081", "HSE06": "0.003 0.015 0.064"}, "isotropic_coupling_MHz": {"r²SCAN": -4.3, "LAK": -8.4, "HSE06": 5.3}, "principal_values_MHz": {"r²SCAN": [-9.1, 17.0, -20.8], "LAK": [-13.4, 14.0, -25.7], "HSE06": [-0.1, -10.0, 26.1]}}, {"nucleus": "¹⁷O of atom 113", "neighbours_(and_how_many_O_each_metal_has)": "Zn at 1.89 Å (4 O), Zn at 2.02 Å (4 O), In at 2.15 Å (5 O), In at 2.17 Å (6 O)", "from_the_defect_Å": 2.45, "in_the_perfect_film": "Zn at 1.89 Å (4 O), Zn at 1.96 Å (4 O), In at 2.18 Å (6 O), In at 2.19 Å (5 O)", "moved_from_there_Å": 0.1, "spin_in_s,_p_and_d": {"r²SCAN": "0.006 0.069 0.000", "LAK": "0.006 0.070 0.000", "HSE06": "0.006 0.067 0.000"}, "isotropic_coupling_MHz": {"r²SCAN": -51.7, "LAK": -53.4, "HSE06": -50.7}, "principal_values_MHz": {"r²SCAN": [-38.2, -38.4, -78.6], "LAK": [-40.5, -40.9, -78.9], "HSE06": [-37.4, -37.6, -77.1]}}, {"nucleus": "¹¹⁵In of atom 19", "neighbours": "O at 2.02, 2.11, 2.13, 2.15 and 2.18 Å; nearest metal In at 3.10 Å", "from_the_defect_Å": 4.56, "in_the_perfect_film": "O at 2.02, 2.12, 2.13, 2.16 and 2.19 Å; nearest metal In at 3.11 Å", "moved_from_there_Å": 0.05, "spin_in_s,_p_and_d": {"r²SCAN": "0.001 0.003 0.002", "LAK": "0.000 0.003 0.002", "HSE06": "0.001 0.003 0.002"}, "isotropic_coupling_MHz": {"r²SCAN": 14.8, "LAK": 13.9, "HSE06": 12.8}, "principal_values_MHz": {"r²SCAN": [9.5, 10.7, 24.1], "LAK": [8.8, 9.8, 23.3], "HSE06": [7.8, 8.5, 22.0]}}, {"nucleus": "¹¹⁵In of atom 5", "neighbours": "O at 2.11, 2.12, 2.14, 2.17 and 2.18 Å; nearest metal Zn at 3.02 Å", "from_the_defect_Å": 3.35, "in_the_perfect_film": "O at 2.11, 2.12, 2.13, 2.18 and 2.18 Å; nearest metal Zn at 3.02 Å", "moved_from_there_Å": 0.04, "spin_in_s,_p_and_d": {"r²SCAN": "-0.001 -0.001 0.000", "LAK": "-0.001 -0.002 0.000", "HSE06": "-0.001 -0.001 0.000"}, "isotropic_coupling_MHz": {"r²SCAN": -26.7, "LAK": -33.3, "HSE06": -23.7}, "principal_values_MHz": {"r²SCAN": [-26.0, -26.4, -27.6], "LAK": [-32.5, -32.7, -34.6], "HSE06": [-23.1, -23.5, -24.5]}}, {"nucleus": "¹¹⁵In of atom 11", "neighbours": "O at 2.11, 2.13, 2.14, 2.17, 2.24 and 2.26 Å; nearest metal In at 2.98 Å", "from_the_defect_Å": 3.39, "in_the_perfect_film": "O at 2.11, 2.12, 2.13, 2.18, 2.23 and 2.28 Å; nearest metal In at 2.98 Å", "moved_from_there_Å": 0.05, "spin_in_s,_p_and_d": {"r²SCAN": "-0.001 -0.001 0.000", "LAK": "-0.001 -0.001 0.000", "HSE06": "-0.001 -0.001 0.000"}, "isotropic_coupling_MHz": {"r²SCAN": -23.4, "LAK": -24.9, "HSE06": -22.6}, "principal_values_MHz": {"r²SCAN": [-23.0, -23.6, -23.8], "LAK": [-24.3, -24.9, -25.5], "HSE06": [-22.1, -22.7, -22.9]}}, {"nucleus": "⁶⁷Zn of atom 70", "neighbours": "O at 1.89, 1.92, 2.00 and 2.01 Å; nearest metal Ga at 2.73 Å", "from_the_defect_Å": 2.33, "in_the_perfect_film": "O at 1.89, 1.91, 1.99 and 2.01 Å; nearest metal Ga at 2.72 Å", "moved_from_there_Å": 0.06, "spin_in_s,_p_and_d": {"r²SCAN": "-0.003 -0.003 0.006", "LAK": "-0.003 -0.003 0.005", "HSE06": "-0.003 -0.003 0.005"}, "isotropic_coupling_MHz": {"r²SCAN": -13.5, "LAK": -13.3, "HSE06": -13.7}, "principal_values_MHz": {"r²SCAN": [-12.6, -13.1, -14.7], "LAK": [-12.4, -13.1, -14.4], "HSE06": [-12.9, -13.4, -14.8]}}], "ESR_pattern's_standard_deviation_mT": {"whole": {"r²SCAN": 19.2, "LAK": 19.3, "HSE06": 20.1}, "without_the_nucleus_that_adds_most": {"r²SCAN": 4.3, "LAK": 4.9, "HSE06": 3.9}}, "run_times": ["r²SCAN single point with spin, and hyperfine couplings, in VASP (169 atoms): 2,351 s on 16 vCPUs (AMD EPYC).", "LAK single point with spin, and hyperfine couplings, in VASP (169 atoms): 2,814 s on 16 vCPUs (AMD EPYC).", "HSE06 single point with spin, and hyperfine couplings, in VASP (169 atoms): 4,736 s on 32 vCPUs (Intel Xeon)."]}